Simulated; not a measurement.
{"formula": "La2NiIr3Sn4", "space_group": "P-4m2", "property": "Bader charges", "method": {"name": "r²SCAN, with Bader's analysis of the density", "program": "our DFT code", "known_error": "In our tests on over 100 crystals, our DFT code's and VASP's mean charges of an element differed by 0.01 e in the median, and by about 0.3 e at most, in perchlorates, where our DFT code's match a calculation with all the electrons."}, "notes": ["Sites are numbered by element in the order of the structure's list, and are given only where an element's atoms differ by 0.05 e or more.", "A Bader charge is not an oxidation state: in a salt it's usually smaller, and in an alloy it also counts how the atoms share the space.", "Our own script averages the atoms' charges, and gives any maximum of the density on a bond between two like atoms of a non-metal or metalloid to those atoms.", "Electrons between the atoms, as in an electride, count as an atom's unless the density has a maximum there.", "The values leave out spin–orbit coupling."], "caution": "The crystal's structure or ground state is in some doubt; see the notes after the results.", "structure": {"cell": {"a": 4.506, "c": 10.733}, "sites": [["La", "2g", 0, 0.5, 0.2483], ["Ni", "1a", 0, 0, 0], ["Ir", "1b", 0.5, 0.5, 0], ["Ir", "2g", 0, 0.5, 0.633], ["Sn", "1c", 0.5, 0.5, 0.5], ["Sn", "1d", 0, 0, 0.5], ["Sn", "2g", 0, 0.5, 0.8752]], "relaxed_in": "r²SCAN", "starting_structure": "a calculated one from the Alexandria database"}, "values": {"mean_charges_e": {"La": 1.63, "Ni": -0.28, "Ir": -1.48, "Sn": 0.36}, "charges_of_unlike_sites_e": {"Ir1": -1.27, "Ir2": -1.58, "Sn1": 0.49, "Sn2": 0.49, "Sn3": 0.23}, "mean_basin_volumes_Å3": {"La": 22.3, "Ni": 16.5, "Ir": 25.9, "Sn": 19.8}}, "ground_state": {"method": "r²SCAN", "program": "our DFT code", "energy_above_hull_meV_per_atom": 29, "magnetic_order": "antiferromagnetic"}, "notes_on_the_results": {"notes": ["The remaining notes are on the crystal's structure and ground state.", "Only some starts reach its moments, and DFT often gives such a metal moments that the real one lacks, so this one's may not be real."]}, "run_times": {"this_property": ["Our DFT code, r²SCAN single point with Bader charges (20 atoms, 256 k-points, spin-polarised): 2.0 min on 16 vCPUs (AMD EPYC)."]}}